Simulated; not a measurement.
{"formula": "GdN", "space_group": "Fm-3m", "property": "relaxed structure and ground state", "method": {"name": "PBEsol", "program": "dft", "in_general": "The crystal is relaxed with density functional theory in a plane-wave PAW code, using PBEsol, a GGA functional, with spin. DFT starts from a learned potential's guess (PET-MAD or PET-OMat) where that lies near the starting structure, and from the starting structure too where the guess goes far. A few collinear magnetic orders are tried wherever a moment survives, and the relaxation keeps the starting symmetry unless such an order lowers it. All this is at 0 K, for perfectly ordered crystals, without zero-point energy, spin–orbit coupling, a Hubbard U or long-range dispersion forces."}, "structure": {"cell": {"a": 4.923}, "sites": [["Gd", "4a", 0, 0, 0], ["N", "4b", 0.5, 0.5, 0.5]], "relaxed_in": "PBEsol", "starting_structure": "a measured one from the Crystallography Open Database", "before_relaxation": {"space_group": "Fm-3m", "cell": {"a": 4.999}, "sites": [["Gd", "4a", 0, 0, 0], ["N", "4b", 0.5, 0.5, 0.5]]}}, "values": {"volume_Å3_per_atom": 14.91, "density_g_per_cm3": 9.53, "formation_energy_eV_per_atom": -1.707, "band_gap_eV": 0.0, "magnetic_order": "ferromagnetic", "net_spin_moment_μB_per_formula_unit": 7.0, "largest_atomic_spin_moment_μB": 6.85}, "measured": ["Measured at an unlisted temperature: a = 4.999 Å (Wyckoff, Crystal Structures, volume 1, 1963; COD 9008638). The relaxed volume is 4.5% smaller."], "notes_on_the_results": {"notes": ["Relaxed GdN: space group Fm-3m, 2 atoms in the primitive cell, 14.91 Å³ per atom, 9.53 g/cm³", "Neighbours: Gd has 6 N at 2.46 Å and 12 Gd at 3.48 Å [GdN₆ octahedron]. N has 6 Gd at 2.46 Å.", "Formation energy: −1.707 eV per atom, from hcp Gd (space group P6_3/mmc, antiferromagnetic in PBEsol, unlike the real metal) and N₂ molecules.", "Magnetism: ferromagnetic, with a net moment of 7.00 μB per formula unit (μ₀M = 2.735 T). The pairs that N bridges at over 140° are Gd–N–Gd at 4.92 Å (180°). The moments within atomic spheres, whose radii are about 0.4 of each atom's shortest bond and so grow with it, are Gd 6.85, N −0.10 μB.", "This is the lowest state found from six collinear starts. On the structure relaxed from parallel spins, rougher runs with fewer k-points give the states these energies in meV per Gd, by the share of Gd–Gd pairs that are opposed: parallel, 0; 1/3 at 3.48 Å and 1/3 at 4.92 Å, +5.5; 2/3 at 3.48 Å and none at 4.92 Å, +6.8; 7/12 at 3.48 Å and half at 4.92 Å, +10.4; half at 3.48 Å and all at 4.92 Å, +11.8. With each relaxed and with the full k-points, the best other state of short period lies 6.0 meV per Gd higher. An order that turns over less often, as with two layers up and two down, or unevenly, as with one spin in four, lies closer to parallel spins, at +5.2 meV per Gd with the full k-points, but isn't counted as the best other state. The list leaves out further states, from +10.7 up.", "Band gap (PBEsol): none, as the valence and conduction bands overlap, by at least 0.56 eV. The density of states at the Fermi level, averaged over about 0.1 eV, is 0.05 per eV per atom. Its spin polarisation is 74%, in favour of the majority spin. It is on the verge of being a half-metal, and isn't counted as one: the minority spin has a gap of 0.88 eV, with the Fermi level within 0.05 eV of its upper edge."]}, "run_times": {"this_calculation": ["PBEsol single point, 7 runs (spin-polarised): from 1 s (2 atoms, 7×7×7 k-mesh) to 18 s (8 atoms, 432 k-points, light settings) on 4 vCPUs (AMD EPYC), summing to 39 s.", "PBEsol single point (8 atoms, 2,048 k-points, spin-polarised): 11 s on 16 vCPUs (AMD EPYC).", "PBEsol relaxation, 3 runs (2 atoms, spin-polarised): from 7 s (19×19×19 k-mesh, 2 steps) to 15 s (8,192 k-points, 4 steps) on 4 vCPUs (AMD EPYC), summing to 31 s.", "PBEsol relaxation, 2 runs (spin-polarised, 5 steps): 41 s (4 atoms, 4,096 k-points) and 76 s (8 atoms, 2,048 k-points) on 16 vCPUs (AMD EPYC).", "PBEsol single point with band energies, 5 runs (2 atoms, 8,192 k-points, spin-polarised): from 7 s (bands at 232 k-points) to 11 s (bands at 11 k-points) on 4 vCPUs, summing to 43 s.", "Together these used 42 vCPU-minutes."]}}